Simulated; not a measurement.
{"formula": "GaCrIrO6", "space_group": "P4_2nm", "property": "a calculation that gave no result", "of": {"calculation": "magnetocrystalline anisotropy", "settings": {"functional": "r2SCAN", "self-consistent": false}}, "method": {"name": "magnetocrystalline anisotropy, for the crystal as relaxed in r²SCAN+U (U = 1 eV on Cr)", "program": "dft"}, "notes": ["The remaining notes are on the crystal's structure and ground state.", "With spin–orbit coupling a gap in r²SCAN+U is usually too narrow, so it needn't be nearer the real one than the gap without.", "The magnetic orders were compared without spin–orbit coupling, which is strong on Ir, and can change which is lowest.", "r²SCAN+U can choose the wrong magnetic order, or give one to a crystal that really has none."], "caution": "The crystal's structure or ground state is in some doubt; see the notes after the results.", "structure": {"cell": {"a": 4.478, "c": 9.069}, "sites": [["Ga", "2a", 0, 0, 0], ["Cr", "2a", 0, 0, 0.3327], ["Ir", "2a", 0, 0, 0.6674], ["O", "4c", 0.1926, 0.1926, 0.4986], ["O", "4c", 0.1966, 0.1966, 0.8323], ["O", "4c", 0.199, 0.199, 0.1683]], "relaxed_in": "r²SCAN+U (U = 1 eV on Cr)", "starting_structure": "a calculated one from the Alexandria database"}, "ground_state": {"method": "r²SCAN+U", "program": "dft", "energy_above_hull_meV_per_atom": 20, "magnetic_order": "antiferromagnetic"}, "notes_on_the_results": {"notes": ["The anisotropy is not settled, since spin–orbit coupling cants the spins or mixes the levels too strongly for second variation to hold. Second variation gives K = −0.0211 MJ/m³, which isn't given as a value. Spin–orbit coupling is added to the collinear state by second variation. In r²SCAN the spin moments within atomic spheres are Cr ±1.98, Ir ±0.31, O1 ±0.10, O2 ±0.12, O3 ±0.08 μB. This calculation leaves out the U, so its moments and gap differ from the ground state's. The magnetic atoms are taken to be those of Cr. Without spin–orbit coupling, and on a rough k-mesh, the gap is about 0.3 eV. The finest k-mesh has 2,025 points, with 198 empty bands and a smearing of 0.05 eV.", "The remaining notes are on the crystal's structure and ground state.", "The crystal has moments on Ir, which has no U, and in our tests on such compounds so narrow a gap in r²SCAN+U was typically a seventh of HSE06's."]}, "run_times": {"this_calculation": ["r²SCAN single point with force-theorem magnetic anisotropy, 3 runs (36 atoms, 75 k-points, spin-polarised): from 72 s to 29 min (2,025-point k-mesh for the non-self-consistent bands) on 16 vCPUs, summing to 36 min.", "pymatgen, Ewald sums of magnetic dipoles: 2 s on 4 vCPUs (Intel Xeon).", "Together these used 9.7 vCPU-hours."]}}